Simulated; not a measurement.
{"formula": "Cd(OH)Cl", "space_group": "P6_3mc", "property": "band gap under pressure", "method": {"name": "r²SCAN+rVV10, from cells of slightly less and more volume with the shape and atoms relaxed, at 0 K", "program": "dft", "known_error": "In our tests of r²SCAN on nine mostly stiff crystals without moments, the gap's dE/d ln V was on average 1.0 eV from the measured one and its dE/dP 7 meV per GPa, though a soft crystal's error per GPa can be many times that."}, "notes": ["Its molecules, chains or layers are only weakly bound to one another, so the modulus, and any slope per GPa, is rough.", "The remaining notes are on the crystal's structure and ground state.", "The gap in r²SCAN+rVV10 is typically 20 to 30% too narrow, by our tests."], "values": {"gap_slope_with_pressure_meV_per_GPa": 39.7, "gap_slope_with_log_volume_eV": -1.87, "least_direct_gap_slope_with_log_volume_eV": -1.87, "hydrostatic_bulk_modulus_GPa": 47.1}, "structure": {"cell": {"a": 3.674, "c": 10.079}, "sites": [["Cd", "2b", "1/3", "2/3", 0], ["O", "2a", 0, 0, 0.0773], ["H", "2a", 0, 0, 0.1735], ["Cl", "2b", "1/3", "2/3", 0.3311]], "relaxed_in": "r²SCAN+rVV10", "starting_structure": "a measured one from the Crystallography Open Database"}, "ground_state": {"method": "r²SCAN+rVV10", "program": "dft", "energy_above_hull_meV_per_atom": 0, "band_gap_eV": 3.09, "magnetic_order": "none"}, "notes_on_the_results": {"notes": ["With 2% less and more volume (steps of 0.02 in ln V), and the shape and atoms relaxed, the pressure changes by +1.02 and −0.87 GPa, which is a bulk modulus of 47.1 GPa. Each 1% of volume changes a by 0.15% and c by 0.71%.", "The r²SCAN+rVV10 gap changes by +40 meV when squeezed and by −35 meV when stretched, so dE/d ln V is −1.87 eV and dE/dP is 39.7 meV per GPa.", "The gap stays direct, so the least direct gap has nearly the same slope."]}, "run_times": {"this_property": ["r²SCAN+rVV10 relaxation in a fixed cell, 5 runs (8 atoms, 400 k-points): from 7 s (1 step) to 13 s (4 steps) on 16 vCPUs (AMD EPYC), summing to 45 s.", "r²SCAN+rVV10 single point with band energies, 3 runs (8 atoms, bands at 38 k-points): from 7 s (147 k-points) to 11 s (108 k-points) on 4 vCPUs (AMD EPYC), summing to 25 s.", "Together these used 14 vCPU-minutes."]}}